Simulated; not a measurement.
{"formula": "Ba2Ca2Sb2O", "space_group": "I4/mmm", "property": "phonon spectrum", "method": {"name": "harmonic phonons by finite displacements in r²SCAN+rVV10", "program": "The DFT code for the forces and phonopy 4.13 for the interpolation, with our own scripts for the force constants and sums", "known_error": "In our tests of r²SCAN on insulators without moments, the highest optical frequency at Γ, without any longitudinal shift, was typically 1.3% from the measured one (91 crystals) and the entropy at 298 K 1.2% (62), with nine in ten within about 6 and 4%, but one soft polar mode was 30% too low."}, "notes": ["The force constants are from frozen waves at 4 distinct wavevectors, on a superlattice that is at least 9 Å across.", "The LO–TO splitting is from Born charges and ε∞ found by perturbation theory with r²SCAN.", "The optical frequencies at Γ are without the shift of the longitudinal modes.", "On a superlattice under 10 Å across the displacements may be off by 5% or more, since it has few of the long waves on which they rest.", "The sums over the modes are given whether or not the crystal survives to each temperature, and leave out anharmonicity and thermal expansion.", "An instability between the calculated wavevectors could be missed, as could a weak one to a uniform strain.", "The Debye temperature is that of a Debye spectrum with the same mean frequency, and can lie far from the usual one, which rests on the sound waves.", "The dispersion's lines are in the reciprocal axes of the conventional cell, and run from Γ up to the wave that doubles the primitive cell. A point with * is interpolated, which is least sure for the lowest branches, and can make a real mode imaginary. At ζ = 0 the longitudinal modes have their shift for that direction. On a superlattice under 10 Å across, a low mode with * can be off by half or more, as one was in our test of HfVGe.", "Wavevectors q are in the reciprocal axes of the conventional cell.", "The values leave out spin–orbit coupling.", "The remaining notes are on the crystal's structure and ground state.", "Without spin–orbit coupling, a narrow gap in r²SCAN+rVV10 of a compound of Sb, Te, Hg or Tl can be too wide as well as too narrow.", "With spin–orbit coupling a gap in r²SCAN+rVV10 is usually too narrow, so it needn't be nearer the real one than the gap without."], "structure": {"cell": {"a": 4.881, "c": 17.634}, "sites": [["Ba", "4e", 0, 0, 0.1651], ["Ca", "4c", 0, 0.5, 0], ["Sb", "4e", 0, 0, 0.3732], ["O", "2a", 0, 0, 0]], "relaxed_in": "r²SCAN+rVV10", "starting_structure": "a calculated one, made by putting other elements into a structure from the Materials Project or the Crystallography Open Database and relaxing it with the learned potential PET-OMat"}, "values": {"has_imaginary_modes": false, "highest_frequency_cm-1": 344, "optical_frequencies_at_gamma_cm-1": [62, 62, 81, 91, 101, 101, 113, 114, 114, 129, 129, 154, 159, 205, 205, 260, 260, 295], "highest_longitudinal_frequency_at_gamma_cm-1": 333, "frequencies_at_zone_boundary_cm-1": {"q = (0, 0, 1)": [29, 29, 53, 53, 63, 74, 99, 106, 106, 110, 110, 129, 129, 130, 151, 159, 205, 205, 261, 261, 329], "q = (1/2, 0, 1/2)": [63, 65, 74, 79, 82, 88, 95, 97, 100, 105, 113, 119, 159, 172, 179, 184, 192, 216, 240, 247, 344], "q = (1/2, 1/2, 0)": [68, 68, 68, 72, 82, 82, 92, 100, 107, 108, 110, 113, 117, 120, 176, 176, 228, 248, 275, 317, 318]}, "dispersion_cm-1": {"(ζ, 0, 0)": {"ζ = 0": [0, 0, 0, 62, 62, 81, 91, 101, 107, 113, 114, 114, 129, 154, 155, 159, 205, 208, 260, 295, 302], "ζ = 1/4*": [41, 51, 62, 66, 71, 76, 96, 101, 102, 108, 109, 124, 144, 158, 168, 170, 200, 212, 253, 272, 324], "ζ = 1/2*": [62, 66, 74, 79, 82, 88, 95, 97, 100, 107, 111, 120, 159, 172, 179, 184, 192, 216, 240, 247, 344], "ζ = 3/4*": [54, 55, 58, 66, 72, 83, 90, 98, 103, 107, 116, 120, 143, 157, 162, 170, 200, 213, 254, 280, 315], "ζ = 1": [29, 29, 53, 53, 63, 74, 99, 106, 106, 110, 110, 129, 129, 130, 151, 159, 205, 205, 261, 261, 329]}, "(ζ, ζ, 0)": {"ζ = 0": [0, 0, 0, 62, 62, 81, 91, 101, 107, 113, 114, 114, 129, 154, 155, 159, 205, 208, 260, 295, 302], "ζ = 1/8*": [29, 29, 55, 62, 66, 81, 90, 103, 107, 110, 112, 120, 127, 158, 163, 165, 197, 217, 265, 283, 308], "ζ = 1/4*": [51, 53, 70, 73, 75, 90, 98, 102, 103, 105, 111, 115, 124, 167, 169, 169, 202, 239, 256, 285, 317], "ζ = 3/8*": [64, 66, 68, 75, 80, 90, 91, 101, 107, 107, 110, 115, 117, 133, 174, 175, 234, 235, 263, 307, 319], "ζ = 1/2": [68, 68, 68, 72, 82, 82, 92, 100, 107, 108, 110, 113, 117, 120, 176, 176, 228, 248, 275, 317, 318]}, "(0, 0, ζ)": {"ζ = 0": [0, 0, 0, 62, 62, 91, 101, 101, 113, 114, 114, 122, 129, 129, 155, 159, 205, 205, 260, 260, 333], "ζ = 1/4*": [10, 10, 19, 61, 61, 90, 102, 102, 110, 113, 113, 124, 129, 129, 154, 159, 205, 205, 260, 260, 332], "ζ = 1/2*": [19, 19, 37, 58, 58, 87, 103, 103, 105, 112, 112, 127, 129, 129, 153, 159, 205, 205, 260, 260, 331], "ζ = 3/4*": [26, 26, 53, 55, 55, 81, 101, 105, 105, 111, 111, 129, 129, 130, 151, 159, 205, 205, 260, 260, 329], "ζ = 1": [29, 29, 53, 53, 63, 74, 99, 106, 106, 110, 110, 129, 129, 130, 151, 159, 205, 205, 261, 261, 329]}}, "density_of_states": {"bin_width_cm-1": 20, "percent_of_modes": [0, 1, 4, 18, 13, 21, 5, 4, 9, 4, 3, 4, 5, 3, 2, 2, 3, 0]}, "mean_frequency_cm-1": 141, "mean_frequency_by_element_cm-1": {"Ba": 85, "Ca": 179, "Sb": 99, "O": 265}, "debye_temperature_of_the_mean_frequency_K": 271, "widest_gap_cm-1": 0, "zero_point_energy_meV_per_atom": 26.3, "vibrational_free_energy_meV_per_atom": {"50 K": 25, "100 K": 20, "200 K": -3, "298 K": -38, "600 K": -188, "1000 K": -447}, "vibrational_entropy_J_per_K_mol_atoms": {"50 K": 5.4, "100 K": 15.1, "200 K": 29.2, "298 K": 38.5, "600 K": 55.5, "1000 K": 68.1}, "isochoric_heat_capacity_J_per_K_mol_atoms": {"50 K": 10.0, "100 K": 17.8, "200 K": 22.5, "298 K": 23.8, "600 K": 24.6, "1000 K": 24.8}, "isochoric_specific_heat_at_298_K_J_per_g_K": 0.271, "mean_on_site_force_constant_N_per_m": {"Ba": 65, "Ca": 82, "Sb": 77, "O": 69}, "rms_displacement_along_one_axis_at_298_K_Å": {"Ba": 0.101, "Ca": 0.097, "Sb": 0.092, "O": 0.104}, "rms_displacement_along_one_axis_at_0_K_Å": {"Ba": 0.04, "Ca": 0.052, "Sb": 0.039, "O": 0.066}, "rms_displacement_by_axis_at_298_K_Å": {"Ba": {"c": 0.109, "perpendicular to c": 0.097}, "Ca": {"c": 0.099, "perpendicular to c": 0.097}, "Sb": {"c": 0.095, "perpendicular to c": 0.091}, "O": {"c": 0.122, "perpendicular to c": 0.094}}}, "ground_state": {"method": "r²SCAN+rVV10", "program": "dft", "energy_above_hull_meV_per_atom": 0, "magnetic_order": "none"}, "notes_on_the_results": {"notes": ["The zone's boundary is listed only where a wave doubles the cell. The softest mode there has 44% of its kinetic energy on Sb, 39% on Ba and 15% on Ca, and moves the atoms mostly perpendicular to c.", "The spectrum has no gap wider than 6 cm⁻¹."]}, "run_times": {"this_property": ["r²SCAN+rVV10 single point (7 atoms, 288 k-points): 12 s on 4 vCPUs (AMD EPYC).", "r²SCAN+rVV10 single point, 24 runs: from 11 s (7 atoms, 288 k-points) to 31 s (14 atoms, 144 k-points) on 16 vCPUs (AMD EPYC), summing to 8.9 min.", "r²SCAN DFPT permittivity and Born charges with their ground state (7 atoms, 243 k-points, further k-points of its own for the field's response): 36 s on 16 vCPUs (AMD EPYC).", "phonopy, phonon spectrum and thermal properties from given force constants (7 atoms): 2 s on 4 vCPUs (AMD EPYC).", "phonopy, phonon density of states from given force constants (7 atoms): 2 s on 4 vCPUs (AMD EPYC).", "phonopy, phonon dispersion from given force constants (7 atoms): 1 s on 4 vCPUs (AMD EPYC).", "Together these used 2.6 vCPU-hours."]}}